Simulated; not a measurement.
{"formula": "K2PtTe3O12", "space_group": "R-3m", "property": "band gap", "method": {"name": "HSE06, without phonons or spin–orbit coupling, but for the values that name the coupling", "program": "dft", "known_error": "We have no test on such crystals, and in our tests on nine compounds of Pd, Pt or Ir without moments, none an oxide, fluoride or chloride, HSE06 missed the measured gap by 0.3 eV on average, either way."}, "notes": ["If this gap lies between the filled and the empty d levels of Pt, excitations within that shell can absorb light far below it.", "The change that spin–orbit coupling makes to the gap is from HSE06 made self-consistent with it."], "values": {"band_gap_eV": 2.82, "gap_type": "direct", "valence_top_at": "Γ", "conduction_bottom_at": "Γ", "least_direct_gap_eV": 2.82, "band_gap_with_spin_orbit_eV": 2.67, "least_direct_gap_with_spin_orbit_eV": 2.67}, "structure": {"cell": {"a": 7.224, "c": 16.973}, "sites": [["K", "6c", 0, 0, 0.3719], ["Pt", "3a", 0, 0, 0], ["Te", "9d", 0.5, 0, 0.5], ["O", "18h", 0.1311, 0.8689, 0.1889], ["O", "18h", 0.1395, 0.8605, 0.9428]], "relaxed_in": "r²SCAN", "starting_structure": "a guess, made by putting other elements into another crystal's structure, and relaxing or resizing it with learned potentials"}, "ground_state": {"method": "r²SCAN", "program": "dft", "energy_above_hull_meV_per_atom": 0, "band_gap_eV": 1.7, "band_gap_with_spin_orbit_eV": 1.56, "magnetic_order": "none"}, "run_times": {"this_property": ["HSE06 single point with band energies (18 atoms, 50 k-points, bands at 3 k-points): 26 s on 16 vCPUs (AMD EPYC).", "HSE06 single point (18 atoms, 16 k-points): 9 s on 16 vCPUs (AMD EPYC).", "HSE06+SOC single point (18 atoms, 16 k-points): 50 s on 16 vCPUs (AMD EPYC).", "Together these used 23 vCPU-minutes."]}}